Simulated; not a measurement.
{"material": "AlN with Sc on 29.2% of the cation sites, stress-free", "series": ["AlN with n Sc on cation sites, in a cell of 48 formula units, stress-free: the number n changes"], "method": "Plane-wave PAW DFT in our DFT code, with static nuclei, in a neutral periodic cell of 48 formula units, Al34Sc14N48. Structures were searched with the learned potential PET-MAD, which also proposed the steps, and relaxed on r²SCAN+rVV10's forces at the k-point (¼, ¼, ¼). Values in r²SCAN, PBEsol and LDA are each relaxed again in that functional, on its own lattice, and HSE06's are single points on the r²SCAN+rVV10 structures. Energies, gaps and charges are taken on four k-points that include Γ, after a search for lower electronic states, which also tries spin in the main method, and in the others if the gap is narrow. A gap is between the last filled and the first empty level there, a defect's included. The smooth cutoff is centred at 570 eV, or 510 eV in HSE06. The cell's size and c/a are free, and it keeps its hexagonal shape. The cations are in one fixed quasi-random arrangement. Coordinations are Hoppe's effective ones, with their weighted bond lengths. The dopants' and vacancies' sites aren't searched again in the reversed state, so it can differ in energy. Uniform reversal is a climbing elastic band on which the columns of atoms along c are held in step. The atoms are otherwise free. A barrier is its top over the starting state. That top wasn't tested for a second unstable direction, so a lower way may lie beside it. The polarisation is half the charge that a reversal moves along c, by Berry phases. Those phases, and the images' and the reversed state's energies, are at (¼, ¼, ¼). The steepest slope is the field along c at which the band's own path would run downhill throughout. Nothing is relaxed in a field, so it only estimates the intrinsic coercive field. Real films switch by nuclei and moving walls, at lower fields. The free path holds no atoms, and its barrier depends on the cell's size. It was searched with PET-MAD, on which its way between the saddles rests. The other methods have only the saddle that is highest in the main one.", "known_errors": ["The checks against measurements give mean differences, for r²SCAN+rVV10 unless another method is named. Our marks were set beforehand. A value's is in brackets, and changes between compositions or stresses have to be within 50% of their size, with 80% going the right way.", "The polarisation, against the remanent one of AlScN, AlBN, AlYN, AlGdN, GaScN and ZnMgO films: 7% off on 15 values (mark 10%); the changes are 37% off; 6 of 6 go the right way. This met our marks.", "The steepest slope of a uniform reversal's energy against its polarisation, in stress-free cells, against alloy films' coercive fields: 4.0 times as large on 9 values (mark 50%). This missed our marks. In clamped AlScN it's 6 times. Films switch by nuclei and moving walls.", "That slope's relative changes, against those of coercive fields: the changes are 39% off; 12 of 14 go the right way. This met our marks.", "Barriers have no measured values. Other dopants weren't checked, nor the effects of vacancies.", "VASP's r²SCAN+rVV10 differs by 1% on 6 barriers (of 228 meV per formula unit on average).", "In undoped crystals, on 24 barriers (of 409 meV per formula unit on average), the differences from the RPA are 3% for r²SCAN+rVV10, 4% for r²SCAN, 8% for PBEsol, 4% for LDA and 2% for HSE06.", "The free path is searched twice, the second time harder, and the lower sound one is kept. ", "Our DFT code warns that the Berry phases' mesh is coarse, but 2×2×4 k-points changed 7 polarisations by 0.2% at most.", "Another quasi-random arrangement of the dopants changed 12 uniform barriers by 4% on average, and 19 meV per formula unit at most."], "starting_state": {"r²SCAN+rVV10": {"a_A": 3.239, "c_A": 5.004, "c_over_a": 1.545, "mean_u": 0.3922, "least_and_most_buckling_of_a_column_A": [0.35, 0.63], "volume_per_cation_site_A3": 22.73, "by_element": {"Al": {"coordination": 4.0, "bond_A": 1.904, "bader_charge_e": 2.5}, "Sc": {"coordination": 4.0, "bond_A": 2.074, "bader_charge_e": 1.88}, "N": {"coordination": 3.8, "bond_A": 1.937, "bader_charge_e": -2.32}}}, "gap_eV": {"r²SCAN+rVV10": 3.77, "HSE06": 4.66}}, "uniform_reversal": {"by the layered hexagonal structure": {"motion": "Each buckled layer flattens, and buckles the other way.", "barrier_meV_per_formula_unit": {"r²SCAN+rVV10": 102.2, "r²SCAN": 111.7, "PBEsol": 70.9, "LDA": 64.8, "HSE06": 100.2}, "polarisation_uC_per_cm2": {"r²SCAN+rVV10": 114.4, "r²SCAN": 114.8, "PBEsol": 112.9, "LDA": 113.6}, "steepest_slope_as_a_field_there_and_back_MV_per_cm": {"r²SCAN+rVV10": [15.3, 15.1], "r²SCAN": [16.5, 16.2], "PBEsol": [11.5, 11.4], "LDA": [11.1, 10.9]}, "reversed_state's_energy_meV_per_formula_unit": {"r²SCAN+rVV10": 2.4, "r²SCAN": 2.4, "PBEsol": 2.0, "LDA": 2.1}, "r²SCAN+rVV10": {"anions'_mean_travel_against_the_cations_A": 1.079, "effective_charge_of_an_anion_over_that_travel_e": -3.01, "images": {"charge_switched_uC_per_cm2": [0.0, 7.5, 17.4, 31.8, 52.1, 79.3, 116.9, 150.1, 177.1, 197.2, 211.3, 221.2, 228.8], "energy_meV_per_formula_unit": [0.0, 7.4, 27.3, 57.8, 88.2, 101.2, 96.2, 101.7, 88.7, 58.7, 29.2, 9.7, 2.4], "largest_force_left_eV_per_A": 0.05}}, "top": {"r²SCAN+rVV10": {"a_A": 3.383, "c_A": 4.373, "c_over_a": 1.293, "mean_u": 0.5309, "least_and_most_buckling_of_a_column_A": [-0.16, -0.09], "volume_per_cation_site_A3": 21.67, "by_element": {"Al": {"coordination": 4.2, "bond_A": 1.946, "bader_charge_e": 2.51}, "Sc": {"coordination": 4.7, "bond_A": 2.103, "bader_charge_e": 1.88}, "N": {"coordination": 4.2, "bond_A": 1.982, "bader_charge_e": -2.33}}}, "gap_eV": {"r²SCAN+rVV10": 2.08, "HSE06": 2.92}}}}, "lowest_free_path_found": {"search": "PET-MAD relaxed 10 paths, towards 1 reversed state. The one that was kept, by its r²SCAN+rVV10 top, began as the route by the layered hexagonal structure, taken by single columns. It has 19 high summits in PET-MAD, of which r²SCAN+rVV10 refined 2.", "barrier_meV_per_formula_unit": {"r²SCAN+rVV10": 69.9, "r²SCAN": 67.8, "PBEsol": 65.4, "LDA": 66.9, "HSE06": 66.5}, "r²SCAN+rVV10": {"barrier_eV_per_cell": 3.36, "barrier_over_the_lowest_uniform_one": 0.68, "columns_at_the_top": {"under a fifth of the way": 13, "on their way": 2, "over four fifths of the way": 9}}, "top": {"r²SCAN+rVV10": {"a_A": 3.263, "c_A": 4.982, "c_over_a": 1.527, "mean_u": 0.482, "least_and_most_buckling_of_a_column_A": [-0.62, 0.6], "volume_per_cation_site_A3": 22.96, "by_element": {"Al": {"coordination": 3.9, "bond_A": 1.9, "bader_charge_e": 2.5}, "Sc": {"coordination": 4.0, "bond_A": 2.075, "bader_charge_e": 1.89}, "N": {"coordination": 3.8, "bond_A": 1.934, "bader_charge_e": -2.32}}}, "gap_eV": {"r²SCAN+rVV10": 3.22, "HSE06": 4.08}}}, "changes": {"from": "AlN, stress-free", "the barrier to uniform reversal by the layered hexagonal structure, in meV per formula unit": {"r²SCAN+rVV10": -124.0, "r²SCAN": -123.1, "PBEsol": -123.6, "LDA": -129.3, "HSE06": -123.4, "methods_agree_on_the_sign": "yes"}, "the barrier on the lowest free path found, in meV per formula unit": {"r²SCAN+rVV10": -25.1, "r²SCAN": -23.6, "PBEsol": -27.1, "LDA": -29.1, "HSE06": -25.5, "methods_agree_on_the_sign": "yes"}, "the polarisation that reverses by the layered hexagonal structure, in μC/cm²": {"r²SCAN+rVV10": -20.6, "r²SCAN": -19.9, "PBEsol": -20.9, "LDA": -22.4, "methods_agree_on_the_sign": "yes"}}, "r²SCAN+rVV10_structure_at_the_top_by_the_layered_hexagonal_structure": {"cell_A": [[10.149, 0.0, 0.0], [0.0, 11.719, 0.0], [0.0, 0.0, 8.746]], "fractional_positions": {"Al": "0.9979 0.0107 0.9629; 0.1567 0.2535 0.9670; 0.9974 0.1663 0.2162; 0.1631 0.4137 0.2126; 0.9953 0.0075 0.4659; 0.1568 0.2515 0.4621; 0.9947 0.1692 0.7128; 0.1548 0.4147 0.7157; 0.9991 0.4953 0.9620; 0.0002 0.6651 0.2172; 0.1587 0.9235 0.2155; 0.9952 0.4975 0.4664; 0.9937 0.6637 0.7105; 0.1581 0.9212 0.7129; 0.3264 0.1717 0.2140; 0.5000 0.4126 0.2131; 0.5043 0.2481 0.4592; 0.3303 0.4943 0.9624; 0.5053 0.7449 0.9581; 0.5033 0.9177 0.2167; 0.5075 0.7519 0.4715; 0.5080 0.9157 0.7128; 0.8361 0.2513 0.9586; 0.6726 0.1633 0.2249; 0.6714 0.9977 0.4616; 0.8334 0.2483 0.4706; 0.6722 0.1627 0.7060; 0.8363 0.4168 0.7113; 0.6704 0.5014 0.9623; 0.8412 0.9204 0.2217; 0.6705 0.4976 0.4676; 0.8350 0.7520 0.4632; 0.6756 0.6688 0.7081; 0.8373 0.9190 0.7070", "Sc": "0.1600 0.7521 0.9666; 0.1581 0.7537 0.4668; 0.3315 0.9977 0.9686; 0.5059 0.2489 0.9770; 0.3357 0.0019 0.4655; 0.3272 0.1722 0.7180; 0.5089 0.4146 0.7203; 0.3365 0.6646 0.2162; 0.3305 0.4886 0.4679; 0.3357 0.6671 0.7176; 0.6735 0.9998 0.9701; 0.8350 0.4118 0.2197; 0.8353 0.7518 0.9668; 0.6673 0.6671 0.2242", "N": "0.0000 0.0064 0.2348; 0.1589 0.2502 0.2303; 0.9969 0.1682 0.4829; 0.1489 0.4103 0.4822; 0.9964 0.0059 0.7282; 0.1481 0.2557 0.7334; 0.9962 0.1716 0.9803; 0.1620 0.4158 0.9808; 0.0100 0.5045 0.2335; 0.1571 0.7582 0.2277; 0.9865 0.6582 0.4813; 0.1529 0.9277 0.4817; 0.9972 0.5007 0.7297; 0.1517 0.7563 0.7268; 0.9977 0.6519 0.9827; 0.1511 0.9267 0.9822; 0.3332 0.0022 0.2277; 0.5013 0.2458 0.2329; 0.3297 0.1824 0.4743; 0.5142 0.4087 0.4789; 0.3338 0.9895 0.7272; 0.5138 0.2398 0.7303; 0.3187 0.1755 0.9862; 0.5034 0.4258 0.9823; 0.3318 0.4830 0.2257; 0.5010 0.7610 0.2392; 0.3429 0.6688 0.4796; 0.5142 0.9133 0.4827; 0.3207 0.4886 0.7337; 0.5166 0.7536 0.7259; 0.3429 0.6603 0.9755; 0.5030 0.9028 0.9824; 0.6691 0.9983 0.2360; 0.8351 0.2386 0.2401; 0.6678 0.1631 0.4752; 0.8331 0.4142 0.4849; 0.6730 0.9999 0.7237; 0.8309 0.2500 0.7235; 0.6833 0.1715 0.9903; 0.8343 0.4141 0.9738; 0.6570 0.4927 0.2351; 0.8460 0.7573 0.2371; 0.6712 0.6653 0.4823; 0.8365 0.9184 0.4770; 0.6826 0.5079 0.7292; 0.8360 0.7548 0.7220; 0.6611 0.6609 0.9780; 0.8491 0.9239 0.9868"}}, "run_times": ["one route's r²SCAN+rVV10 relaxations and elastic bands in our DFT code, with starts and steps from PET-MAD (96 atoms): 832 s on 4 vCPUs (AMD EPYC).", "a search for paths with PET-MAD, and its r²SCAN+rVV10 saddles in our DFT code, 2 runs (96 atoms): 1,655 to 3,586 s each on 16 vCPUs (AMD EPYC).", "r²SCAN+rVV10 single points in our DFT code, with a search for lower electronic states and Bader charges (96 atoms): 310 s on 16 vCPUs (AMD EPYC).", "the phases, bands and saddle relaxed again in r²SCAN, in our DFT code, with steps from PET-MAD (96 atoms): 437 s on 8 vCPUs (AMD EPYC).", "r²SCAN single points in our DFT code, with a search for lower electronic states (96 atoms): 151 s on 16 vCPUs (AMD EPYC).", "the phases, bands and saddle relaxed again in PBEsol, in our DFT code, with steps from PET-MAD (96 atoms): 290 s on 8 vCPUs (AMD EPYC).", "PBEsol single points in our DFT code, with a search for lower electronic states (96 atoms): 39 s on 16 vCPUs (AMD EPYC).", "the phases, bands and saddle relaxed again in LDA, in our DFT code, with steps from PET-MAD (96 atoms): 320 s on 8 vCPUs (AMD EPYC).", "LDA single points in our DFT code, with a search for lower electronic states (96 atoms): 33 s on 16 vCPUs (AMD EPYC).", "HSE06 single points in our DFT code, with a search for lower electronic states (96 atoms): 31 s on one H200.", "r²SCAN+rVV10 single points in our DFT code, with a search for lower electronic states and Berry phases (96 atoms): 302 s on 8 vCPUs (AMD EPYC).", "r²SCAN single points in our DFT code, with a search for lower electronic states and Berry phases (96 atoms): 197 s on 16 vCPUs (AMD EPYC).", "PBEsol single points in our DFT code, with a search for lower electronic states and Berry phases (96 atoms): 64 s on 16 vCPUs (AMD EPYC).", "LDA single points in our DFT code, with a search for lower electronic states and Berry phases (96 atoms): 63 s on 16 vCPUs (AMD EPYC)."]}